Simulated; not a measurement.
{"formula": "La2CoGeN", "space_group": "P2_1/m", "property": "relaxed structure and formation energy", "method": {"name": "r²SCAN", "program": "dft", "known_error": "On magnetic metals in our tests, it missed measured formation enthalpies by 0.08 eV per atom and volumes by 2% on average. Its competing phases and elements may have used any of our builds. Put on one zero, their energies agreed within 0.13 meV per atom in nine of ten, but about one magnetic run in fifty ended in another state."}, "notes": ["A learned potential took the relaxation's first steps, and DFT finished it. No distortion of lower symmetry was looked for, except any that an order of spins or orbitals brings, so the crystal may be unstable against one.", "The hull is built from a list of measured and predicted phases of these elements, in the same method. Most of those were relaxed by a learned potential and then loosely by DFT, which in a few left the potential's cell as it was.", "In our tests the cohesive energies of 22 transition metals missed by 0.4 eV per atom on average, and a compound carries its elements' errors in proportion.", "The states at the Fermi level are averaged over about 0.1 eV.", "A label such as La1 counts that element's sites, in the structure's order.", "Our list of phases has no other structure of this formula, so none was compared.", "r²SCAN can give a metal moments that are too large, or that the real one lacks, and can choose the wrong order.", "r²SCAN puts the magnetic metals Cr, Fe and Co too low in energy beside many of their compounds, so this crystal's energy above the hull may be too high."], "structure": {"cell": {"a": 6.504, "b": 3.995, "c": 8.535, "beta": 108.97}, "sites": [["La", "2e", 0.2151, 0.25, 0.3886], ["La", "2e", 0.2197, 0.25, 0.9637], ["Co", "2e", 0.5313, 0.25, 0.7521], ["Ge", "2e", 0.6789, 0.25, 0.3019], ["N", "2e", 0.8292, 0.25, 0.8323]], "relaxed_in": "r²SCAN", "before_relaxation": {"source": "a calculated one from the Alexandria database", "space_group": "P2_1/m", "cell": {"a": 6.471, "b": 3.989, "c": 8.582, "beta": 109.68}, "sites": [["La", "2e", 0.216, 0.25, 0.3869], ["La", "2e", 0.2205, 0.25, 0.9665], ["Co", "2e", 0.5253, 0.25, 0.7498], ["Ge", "2e", 0.6844, 0.25, 0.2989], ["N", "2e", 0.8276, 0.25, 0.8293]]}}, "values": {"formation_energy_eV_per_atom": -0.902, "energy_above_hull_meV_per_atom": 90, "cohesive_energy_eV_per_atom": 5.15, "band_gap_eV": 0.0, "states_at_fermi_level_per_eV_per_atom": 0.52, "unenhanced_sommerfeld_coefficient_mJ_per_K2_per_mol_of_atoms": 1.22, "density_g_per_cm3": 6.7, "volume_Å3_per_atom": 20.97, "magnetic_order": "ferromagnetic", "kind_of_order_is_decided_in_this_method": true, "net_moment_μB_per_formula_unit": 1.43, "dimensions_of_bonding": 3, "is_polar": false, "nearest_neighbours_Å": {"Co–N": 1.83, "Co–Ge": 2.38, "La–N": 2.42}, "neighbours": {"La1": "2 N at 2.70 Å (96° apart), 3 Co (2 at 3.07 and 1 at 3.12 Å), 4 Ge (2 at 3.20, 1 at 3.32 and 1 at 3.33 Å) and 7 La at 3.64 to 4.09 Å", "La2": "3 N (1 at 2.42 and 2 at 2.74 Å), 3 Co (1 at 3.12 and 2 at 3.15 Å), 3 Ge (2 at 3.25 and 1 at 3.41 Å) and 9 La at 3.64 to 4.02 Å", "Co": "1 N at 1.83 Å, 2 Ge at 2.38 Å and 6 La (2 at 3.07, 2 at 3.12 and 2 at 3.15 Å)", "Ge": "2 Co at 2.38 Å (114° apart) and 7 La at 3.20 to 3.41 Å", "N": "1 Co at 1.83 Å and 5 La (1 at 2.42, 2 at 2.70 and 2 at 2.74 Å) [NCoLa₅ octahedron, uneven bonds, angles 83 to 100°]"}, "shortest_distances_of_other_pairs_Å": {"Co–Co": 3.99, "Ge–Ge": 3.99}, "lowest_mixture_of_other_formulas": [{"formula": "LaN", "space_group": "I4mm", "share_of_atoms": 0.4, "formation_energy_eV_per_atom": -1.531, "structure_is_from": "our own calculations"}, {"formula": "La4Ge3", "space_group": "I-43d", "share_of_atoms": 0.28, "formation_energy_eV_per_atom": -0.974, "structure_is_by_analogy": true}, {"formula": "LaCo2Ge2", "space_group": "I4/mmm", "share_of_atoms": 0.2, "formation_energy_eV_per_atom": -0.537, "structure_is_from": "the Materials Project"}, {"formula": "Co", "share_of_atoms": 0.12}], "energy_above_that_mixture_meV_per_atom": 90}, "notes_on_the_results": {"notes": ["Through its 2 N, La1 shares an edge with 1 La, and corners with 6 La (La–N–La 96 to 168°). Through its 3 N, La2 shares edges with 3 La, and corners with 6 La (La–N–La 94 to 168°). That count leaves out Co and Ge.", "The formation energy is relative to double hcp La, ferromagnetic fcc Co (lower in r²SCAN than its usual form), diamond Ge and N₂ molecules.", "The LaN in the mixture lies 12 meV per atom below a measured form, which is in space group Fm-3m (COD 1537959)."]}, "run_times": {"relaxation_and_ground_state": ["The learned potential PET-OMat, first guess at the structure, which DFT may not use (10 atoms): 10 s on 4 vCPUs (AMD EPYC).", "r²SCAN single point, 2 runs (10 atoms): 10 s (50 k-points, spin-polarised) and 10 s (200 k-points, light settings) on 4 vCPUs (AMD EPYC).", "r²SCAN single point, 18 runs (spin-polarised): from 10 s (10 atoms, 240 k-points, light settings) to 49 s (10 atoms, 432 k-points) on 16 vCPUs, summing to 6.7 min.", "r²SCAN relaxation, 4 runs (spin-polarised): from 27 s (10 atoms, 192 k-points, 6 steps) to 71 s (20 atoms, 96 k-points, 7 steps) on 16 vCPUs, summing to 2.9 min.", "r²SCAN single point with band energies (10 atoms, 432 k-points, bands at 306 k-points, spin-polarised): 60 s on 16 vCPUs (AMD EPYC).", "Together these used 2.9 vCPU-hours."]}}